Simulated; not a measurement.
{"formula": "LaCuZnAl2", "space_group": "Imm2", "property": "relaxed structure and formation energy", "method": {"name": "r²SCAN", "program": "dft", "known_error": "On alloys and other crystals with few anions or none in our tests, it missed measured formation enthalpies by 0.05 eV per atom and volumes by 1.5% on average. Its competing phases and elements may have used any of our builds. Put on one zero, their energies agreed within 0.13 meV per atom in nine of ten, but about one magnetic run in fifty ended in another state."}, "notes": ["A learned potential took the relaxation's first steps, and DFT finished it. No distortion of lower symmetry was looked for, except any that an order of spins or orbitals brings, so the crystal may be unstable against one.", "The hull is built from a list of measured and predicted phases of these elements, in the same method. Most of those were relaxed by a learned potential and then loosely by DFT, which in a few left the potential's cell as it was.", "In our tests the cohesive energies of 22 transition metals missed by 0.4 eV per atom on average, and a compound carries its elements' errors in proportion.", "The states at the Fermi level are averaged over about 0.1 eV.", "A label such as Al1 counts that element's sites, in the structure's order.", "The formation energy is relative to double hcp La, fcc Cu, hcp Zn and fcc Al.", "Our list of phases has no other structure of this formula, so none was compared."], "structure": {"cell": {"a": 4.283, "b": 4.319, "c": 10.522}, "sites": [["La", "2a", 0, 0, 0], ["Cu", "2a", 0, 0, 0.3745], ["Zn", "2b", 0, 0.5, 0.2518], ["Al", "2a", 0, 0, 0.6069], ["Al", "2b", 0, 0.5, 0.7562]], "relaxed_in": "r²SCAN", "before_relaxation": {"source": "a calculated one from the Alexandria database", "space_group": "Imm2", "cell": {"a": 4.332, "b": 4.349, "c": 10.472}, "sites": [["La", "2a", 0, 0, 0], ["Cu", "2a", 0, 0, 0.3717], ["Zn", "2b", 0, 0.5, 0.2483], ["Al", "2a", 0, 0, 0.6042], ["Al", "2b", 0, 0.5, 0.7546]]}}, "values": {"formation_energy_eV_per_atom": -0.421, "energy_above_hull_meV_per_atom": 56, "cohesive_energy_eV_per_atom": 3.72, "band_gap_eV": 0.0, "states_at_fermi_level_per_eV_per_atom": 0.44, "unenhanced_sommerfeld_coefficient_mJ_per_K2_per_mol_of_atoms": 1.04, "density_g_per_cm3": 5.49, "volume_Å3_per_atom": 19.46, "magnetic_order": "none", "dimensions_of_bonding": 3, "is_polar": true, "nearest_neighbours_Å": {"Cu–Al": 2.44, "Cu–Zn": 2.52, "La–Al": 3.24}, "neighbours": {"La": "8 Al (4 at 3.24, 2 at 3.35 and 2 at 3.44 Å), 4 Cu at 3.32 Å and 4 Zn (2 at 3.38 and 2 at 3.42 Å)", "Cu": "3 Al (1 at 2.44 and 2 at 2.48 Å), 2 Zn at 2.52 Å and 4 La at 3.32 Å", "Zn": "2 Cu at 2.52 Å, 6 Al (2 at 2.63 and 4 at 3.04 Å) and 4 La (2 at 3.38 and 2 at 3.42 Å) [distorted cuboctahedron]", "Al1": "1 Cu at 2.44 Å, 2 Zn at 2.63 Å, 2 Al at 2.67 Å and 4 La at 3.24 Å", "Al2": "2 Cu at 2.48 Å, 2 Al at 2.67 Å, 4 Zn at 3.04 Å and 4 La (2 at 3.35 and 2 at 3.44 Å) [distorted cuboctahedron]"}, "lowest_mixture_of_other_formulas": [{"formula": "La2Cu5Al5", "space_group": "Pmmm", "share_of_atoms": 0.414, "formation_energy_eV_per_atom": -0.451, "structure_is_from": "Alexandria"}, {"formula": "LaZn2Al2", "space_group": "I4/mmm", "share_of_atoms": 0.379, "formation_energy_eV_per_atom": -0.507, "structure_is_from": "the Materials Project"}, {"formula": "La6Zn7Al5", "space_group": "Cm", "share_of_atoms": 0.124, "formation_energy_eV_per_atom": -0.471, "structure_is_from": "our own calculations"}, {"formula": "LaCu2Al3", "space_group": "P6/mmm", "share_of_atoms": 0.083, "formation_energy_eV_per_atom": -0.484, "structure_is_by_analogy": true}], "energy_above_that_mixture_meV_per_atom": 56}, "notes_on_the_results": {"notes": ["No lower state came from starting with parallel or opposed spins."]}, "run_times": {"relaxation_and_ground_state": ["The learned potential PET-MAD, first guess at the structure, which DFT may not use (5 atoms): 11 s on 4 vCPUs (AMD EPYC).", "r²SCAN single point, 9 runs: from 10 s (5 atoms, 320 k-points, light settings) to 29 s (10 atoms, 160 k-points, spin-polarised, light settings) on 4 vCPUs (AMD EPYC), summing to 2.2 min.", "r²SCAN single point, 3 runs (10 atoms, spin-polarised, light settings): from 13 s (216 k-points) to 14 s (256 k-points) on 16 vCPUs (AMD EPYC), summing to 41 s.", "r²SCAN relaxation (5 atoms, 432 k-points, 6 steps): 20 s on 4 vCPUs (AMD EPYC).", "r²SCAN single point with band energies (5 atoms, 480 k-points, bands at 348 k-points): 20 s on 4 vCPUs (AMD EPYC).", "Together these used 23 vCPU-minutes."]}}